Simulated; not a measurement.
{"molecule": "SO2F", "what": "The cross section and rate for the ionisation of fluorodioxosulfur by electrons, with its polarisability, in the gas", "formula": "FO2S", "about": "Each species is calculated as one molecule in vacuum, in its lowest form found. Molecules are chosen to fill series, and some have never been made.", "series": ["The ions of MO2F, in the gas", "The ions of SO2X, in the gas", "The ions of SOₙF, in the gas", "The ions of SO2Fₙ, in the gas"], "method": {"structure": "The lowest form found of the neutral, a doublet, from starts that the learned potential OrbMol-v2 proposed. It was relaxed in ωB97X-D3(BJ), in PySCF.", "cross_section": "The binary-encounter-Bethe (BEB) model of Kim and Rudd (Phys. Rev. A 50, 3954), a formula with no fitted constant, on the binding and kinetic energies of Hartree–Fock orbitals from PySCF 2.15.1. Those are in def2-TZVP. The level with the largest share (97%) of the orbital that ωB97X-D3(BJ)'s ion lacks is moved to ωB97M-V's vertical ionisation energy, as is any that lies above that, and the others keep Hartree–Fock's energies, which are often too deep. The rates depend strongly on those levels, so they're rougher than the peak. It's the total over all the ions that a collision gives, but leaves out excitation followed by autoionisation. Orbitals of like energies are listed together. Atoms beyond Ne have that basis uncontracted, and SBKJC core potentials, after Huo and Kim (Chem. Phys. Lett. 319, 576). Ionisation from those cores is left out.", "on_G₀W₀'s_levels": "The same sum, on ωB97X-D3(BJ)'s orbitals in that basis, with their binding energies from PySCF's G₀W₀ (density-fitted, by analytic continuation), and with no level moved. Each estimates a band of the photoelectron spectrum, without spin–orbit coupling, though beyond about 20 eV a real band often breaks up into satellites. Levels that DFT puts deeper than 40 eV only keep DFT's energies, and are marked so. A level's make-up is Löwdin's, in the free atoms' orbitals. Each spin has levels of its own, which only roughly stand for the ion's multiplets.", "dipole_and_polarisability": "ωB97M-V without its VV10 term, in PySCF, with all electrons in x2c-TZVPPall and diffuse functions. The polarisability is the electronic part alone, from the dipole in small static fields."}, "checks_against_measurements": ["On 13 measured peak cross sections of main-group molecules (etchants, CO2 and halides of Si, Ga, Ge and Sn), BEB on Hartree–Fock's levels is off by a mean of 1.54 Å² (20.6%), and it misses the limits that were set beforehand (20% in values, 50% in their differences, and 85% of those with the right sign). Its mean signed error is -9.8%, and its largest is 3.71 Å². Its differences between related molecules are 38% off, and 10 of the 11 that are clearly not zero have the right sign. On those 13, BEB on G₀W₀'s levels is off by 22.7%, and misses the limits too. On 7 more (alcohols, oxides of nitrogen and C2H2), which are too few to judge, the two are off by 12.5% and 20.6%, or 16.1% and 19.5% with a rough value for SiMe4.", "The rates, and the cross sections away from the peak, aren't checked.", "On 240 measured photoelectron bands up to 20 eV, of 50 small closed-shell molecules with no metal (matched in order), G₀W₀ is off by a mean of 0.24 eV (1.6%) and at most 1.0 eV, which passes the limit of 3% that was set beforehand. On 58 measured first bands of closed shells, many with heavy atoms, G₀W₀ is off by a mean of 0.15 eV (1.3%) and at most 0.5 eV, which passes the limit of 3% that was set beforehand. Radicals' aren't checked.", "On 16 measured polarisabilities (of hydrides, halides, three metallocenes and OsO4), ωB97M-V is off by a mean of 0.31 Å³ (3.6%), which passes the limit of 6% that was set beforehand, as do its trends. It had no case like this one, so this counts as unchecked."], "vertical_ionisation_energy_eV": {"ωB97M-V": 11.9, "PBE0-D3(BJ)": 12.02, "r²SCAN-D4": 11.85, "B2GP-PLYP-D3(BJ)": 11.82, "CCSD(T)": 11.72}, "Hartree–Fock_orbitals_[binding_eV,kinetic_eV,electrons]": [[13.8, 58.6, 1, "moved to the ionisation energy"], [14.1, 56.6, 1], [14.9, 65.9, 1], [15.2, 66.8, 1], [16.2, 64.0, 2], [16.8, 63.8, 1], [17.2, 52.7, 1], [18.1, 68.1, 1], [18.9, 64.8, 1], [19.3, 71.3, 1], [20.8, 65.4, 2], [21.0, 75.2, 2], [21.5, 68.3, 1], [22.1, 58.0, 1], [24.8, 65.9, 1], [26.3, 60.5, 1], [38.1, 71.6, 1], [39.2, 74.2, 1], [40.5, 62.4, 1], [41.4, 65.4, 1], [46.4, 93.8, 2], [561.5, 794.5, 4], [718.0, 1013.4, 2]], "BEB_cross_section_Å²": {"12 eV": 0.00276, "15 eV": 0.115, "20 eV": 0.731, "30 eV": 2.43, "50 eV": 4.39, "70 eV": 5.22, "100 eV": 5.57, "200 eV": 5.02, "500 eV": 3.26, "1000 eV": 2.05}, "its_peak": {"eV": 108, "Å²": 5.58}, "BEB_rate_coefficient_for_Maxwellian_electrons_m³_per_s": {"kT = 2 eV": {"value": 2.1e-17, "with_the_methods'_highest_and_lowest_ionisation_energies": [2e-17, 2.3e-17]}, "kT = 3 eV": {"value": 2.9e-16, "with_the_methods'_highest_and_lowest_ionisation_energies": [2.8e-16, 3e-16]}, "kT = 5 eV": {"value": 3e-15, "with_the_methods'_highest_and_lowest_ionisation_energies": [2.9e-15, 3e-15]}, "kT = 10 eV": {"value": 2.3e-14, "with_the_methods'_highest_and_lowest_ionisation_energies": [2.3e-14, 2.3e-14]}}, "on_G₀W₀'s_levels": {"G₀W₀_levels_[binding_eV,kinetic_eV,electrons,make-up]": [[12.0, 60.9, 1, "50% O 2p"], [13.5, 67.0, 3, "91% O 2p"], [14.3, 65.2, 1, "94% O 2p"], [15.1, 66.2, 2, "72% O 2p"], [15.9, 66.9, 1, "45% F 2p, 39% O 2p"], [16.4, 73.3, 1, "54% O 2p, 33% F 2p"], [16.6, 71.6, 1, "52% F 2p, 37% O 2p"], [17.0, 75.3, 1, "48% O 2p, 44% F 2p"], [18.4, 70.4, 2, "50% F 2p, 30% O 2p"], [18.5, 59.5, 1, "44% F 2p, 26% O 2p"], [18.9, 60.1, 2, "36% O 2p, 29% F 2p"], [19.6, 56.1, 1, "32% F 2p, 28% O 2p"], [22.4, 68.1, 1, "40% F 2p"], [23.0, 64.8, 1, "34% F 2p"], [33.0, 73.7, 2, "68% O 2s, 26% S 3p"], [35.2, 66.9, 2, "50% O 2s"], [39.9, 88.7, 2, "72% F 2s"], [524.8, 793.8, 4, "100% O 1s", "DFT's"], [675.9, 1012.9, 2, "100% F 1s", "DFT's"]], "BEB_cross_section_Å²": {"15 eV": 0.19, "20 eV": 1.12, "30 eV": 3.15, "50 eV": 5.34, "70 eV": 6.2, "100 eV": 6.52, "200 eV": 5.78, "500 eV": 3.7, "1000 eV": 2.33}, "its_peak": {"eV": 102, "Å²": 6.52}, "BEB_rate_coefficient_for_Maxwellian_electrons_m³_per_s": {"kT = 2 eV": 3.1e-17, "kT = 3 eV": 4.2e-16, "kT = 5 eV": 4.2e-15, "kT = 10 eV": 3e-14}, "agreement": "Its first level, at 12.01 eV, is 1% above ωB97M-V's vertical ionisation energy. Its peak is 17% above that on Hartree–Fock's levels, and its rate at kT = 3 eV is 47% above theirs."}, "in_ωB97M-V": {"dipole_moment_D": 1.22, "mean_polarisability_Å³": 4.32}, "atoms_in_ωB97X-D3(BJ)_Å": "S 0.000 0.000 0.000; O 0.987 -0.867 -0.571; O 0.186 1.414 0.134; F -0.299 -0.555 1.453", "run_times": ["ωB97X-D3(BJ) relaxations of a neutral species, with its vibrations, and its single points in four functionals and with spin–orbit coupling, and its ions at that structure, its Hartree–Fock orbitals and its dipole in small fields, in PySCF (4 atoms): 192 s on 4 vCPUs (AMD EPYC).", "ωB97X-D3(BJ) single points of a neutral and its cation, with the neutral's Hartree–Fock orbitals and G0W0 levels, in PySCF (4 atoms): 26 s on 4 vCPUs (AMD EPYC)."]}